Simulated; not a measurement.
{"series": "Ions by the loss of Cl from MoCl4(PMe3)ₙ, in the gas", "what_changes": "the number of PMe3 ligands, n", "about": "These values are gathered from the members' own records, and the series may have further members that aren't given here. A pair of members is compared in the methods that have both. The methods disagree on it if two put it in opposite orders, each by more than any stated margin, and it's otherwise too close to tell if one is within that margin. Signs are counted likewise. A percentage is null where the mean size is within the margin. Agreement between methods doesn't show that they're right.", "quantities": [{"quantity": "the threshold at 0 K of dissociative attachment, with the electron on what is lost, in eV", "methods_and_checks": ["A threshold is the least energy that an electron has to bring for the parts at rest, with no barrier or resonance calculated, and a negative one means that the step gives out energy. Single points in PySCF, in a triple-zeta basis with diffuse functions (quadruple zeta for CCSD(T)), on ωB97X-D3(BJ) structures, with a shared spin–orbit shift and, unless the value is vertical, zero-point energy. A member may never have been made. Each ion has the lowest form that any start reached. Other isomers weren't searched for, and may lie lower. Thresholds of attachment aren't checked against measurements."], "members": [{"member": "e⁻ + MoCl4 → MoCl3 + Cl⁻", "ωB97M-V": -0.28, "PBE0-D3(BJ)": -0.1, "r²SCAN-D4": 0.08, "B2GP-PLYP-D3(BJ)": -0.02, "CCSD(T)": -0.19}, {"member": "e⁻ + MoCl4(PMe3) → MoCl3(PMe3) + Cl⁻", "note": "The doublet of MoCl3(PMe3) lies too close to its quartet to be sure of its spin.", "ωB97M-V": -0.29, "PBE0-D3(BJ)": -0.13, "r²SCAN-D4": -0.05, "B2GP-PLYP-D3(BJ)": -0.04}, {"member": "e⁻ + MoCl4(PMe3)2 → MoCl3(PMe3)2 + Cl⁻", "ωB97M-V": -0.44, "PBE0-D3(BJ)": -0.32, "r²SCAN-D4": -0.22, "B2GP-PLYP-D3(BJ)": -0.19}], "agreement": {"margin": 0.05, "all methods": {"on_each_member's_sign": {"agree": 1, "disagree": 1, "too_close_to_tell": 1}, "on_each_pair's_order": {"agree": 2, "disagree": 0, "too_close_to_tell": 1}}, "PBE0-D3(BJ) against ωB97M-V": {"on_each_member's_sign": {"agree": 3, "disagree": 0}, "on_each_pair's_order": {"agree": 2, "disagree": 0, "too_close_to_tell": 1}, "mean_difference": 0.153, "mean_absolute_difference_as_percent_of_the_mean_size": 45.5, "mean_absolute_difference_in_changes_between_members_as_percent_of_their_mean_size": 37.5}, "r²SCAN-D4 against ωB97M-V": {"on_each_member's_sign": {"agree": 1, "disagree": 1, "too_close_to_tell": 1}, "on_each_pair's_order": {"agree": 2, "disagree": 0, "too_close_to_tell": 1}, "mean_difference": 0.273, "mean_absolute_difference_as_percent_of_the_mean_size": 81.2, "mean_absolute_difference_in_changes_between_members_as_percent_of_their_mean_size": 87.5}, "B2GP-PLYP-D3(BJ) against ωB97M-V": {"on_each_member's_sign": {"agree": 1, "disagree": 0, "too_close_to_tell": 2}, "on_each_pair's_order": {"agree": 2, "disagree": 0, "too_close_to_tell": 1}, "mean_difference": 0.253, "mean_absolute_difference_as_percent_of_the_mean_size": 75.2, "mean_absolute_difference_in_changes_between_members_as_percent_of_their_mean_size": 6.3}}}, {"quantity": "the threshold at 0 K of dissociative ionisation, in eV", "methods_and_checks": ["A threshold is the least energy that an electron has to bring for the parts at rest, with no barrier or resonance calculated, and a negative one means that the step gives out energy. Single points in PySCF, in a triple-zeta basis with diffuse functions (quadruple zeta for CCSD(T)), on ωB97X-D3(BJ) structures, with a shared spin–orbit shift and, unless the value is vertical, zero-point energy. A member may never have been made. Each ion has the lowest form that any start reached. Other isomers weren't searched for, and may lie lower. The check that follows covers only the members that are marked as within it. On 16 measured thresholds of dissociative ionisation (of halomethanes, three hydrides and three carbonyls), ωB97M-V is off by a mean of 0.25 eV (2.1%), which passes the limit of 3% that was set beforehand, as do its trends."], "members": [{"member": "e⁻ + MoCl4 → MoCl3⁺ + Cl + 2 e⁻", "ωB97M-V": 12.41, "PBE0-D3(BJ)": 12.4, "r²SCAN-D4": 12.43, "B2GP-PLYP-D3(BJ)": 12.34, "CCSD(T)": 12.32}, {"member": "e⁻ + MoCl4(PMe3) → MoCl3(PMe3)⁺ + Cl + 2 e⁻", "ωB97M-V": 9.95, "PBE0-D3(BJ)": 9.87, "r²SCAN-D4": 9.88, "B2GP-PLYP-D3(BJ)": 9.88}, {"member": "e⁻ + MoCl4(PMe3)2 → MoCl3(PMe3)2⁺ + Cl + 2 e⁻", "ωB97M-V": 9.24, "PBE0-D3(BJ)": 9.12, "r²SCAN-D4": 9.18, "B2GP-PLYP-D3(BJ)": 9.16}], "agreement": {"margin": 0.05, "all methods": {"on_each_member's_sign": {"agree": 3, "disagree": 0}, "on_each_pair's_order": {"agree": 3, "disagree": 0}}, "PBE0-D3(BJ) against ωB97M-V": {"on_each_member's_sign": {"agree": 3, "disagree": 0}, "on_each_pair's_order": {"agree": 3, "disagree": 0}, "mean_difference": -0.07, "mean_absolute_difference_as_percent_of_the_mean_size": 0.7, "mean_absolute_difference_in_changes_between_members_as_percent_of_their_mean_size": 3.5}, "r²SCAN-D4 against ωB97M-V": {"on_each_member's_sign": {"agree": 3, "disagree": 0}, "on_each_pair's_order": {"agree": 3, "disagree": 0}, "mean_difference": -0.0367, "mean_absolute_difference_as_percent_of_the_mean_size": 0.5, "mean_absolute_difference_in_changes_between_members_as_percent_of_their_mean_size": 2.8}, "B2GP-PLYP-D3(BJ) against ωB97M-V": {"on_each_member's_sign": {"agree": 3, "disagree": 0}, "on_each_pair's_order": {"agree": 3, "disagree": 0}, "mean_difference": -0.0733, "mean_absolute_difference_as_percent_of_the_mean_size": 0.7, "mean_absolute_difference_in_changes_between_members_as_percent_of_their_mean_size": 0.3}}}, {"quantity": "the threshold at 0 K of dissociative attachment, with the electron on what remains, in eV", "methods_and_checks": ["A threshold is the least energy that an electron has to bring for the parts at rest, with no barrier or resonance calculated, and a negative one means that the step gives out energy. Single points in PySCF, in a triple-zeta basis with diffuse functions (quadruple zeta for CCSD(T)), on ωB97X-D3(BJ) structures, with a shared spin–orbit shift and, unless the value is vertical, zero-point energy. A member may never have been made. Each ion has the lowest form that any start reached. Other isomers weren't searched for, and may lie lower. Thresholds of attachment aren't checked against measurements."], "members": [{"member": "e⁻ + MoCl4 → MoCl3⁻ + Cl", "ωB97M-V": 0.78, "PBE0-D3(BJ)": 1.03, "r²SCAN-D4": 1.35, "B2GP-PLYP-D3(BJ)": 1.09, "CCSD(T)": 0.85}, {"member": "e⁻ + MoCl4(PMe3) → MoCl3(PMe3)⁻ + Cl", "ωB97M-V": 1.04, "PBE0-D3(BJ)": 1.28, "r²SCAN-D4": 1.5, "B2GP-PLYP-D3(BJ)": 1.38}, {"member": "e⁻ + MoCl4(PMe3)2 → MoCl3(PMe3)2⁻ + Cl", "ωB97M-V": 1.39, "PBE0-D3(BJ)": 1.57, "r²SCAN-D4": 1.68, "B2GP-PLYP-D3(BJ)": 1.53}], "agreement": {"margin": 0.05, "all methods": {"on_each_member's_sign": {"agree": 3, "disagree": 0}, "on_each_pair's_order": {"agree": 3, "disagree": 0}}, "PBE0-D3(BJ) against ωB97M-V": {"on_each_member's_sign": {"agree": 3, "disagree": 0}, "on_each_pair's_order": {"agree": 3, "disagree": 0}, "mean_difference": 0.223, "mean_absolute_difference_as_percent_of_the_mean_size": 20.9, "mean_absolute_difference_in_changes_between_members_as_percent_of_their_mean_size": 11.5}, "r²SCAN-D4 against ωB97M-V": {"on_each_member's_sign": {"agree": 3, "disagree": 0}, "on_each_pair's_order": {"agree": 3, "disagree": 0}, "mean_difference": 0.44, "mean_absolute_difference_as_percent_of_the_mean_size": 41.1, "mean_absolute_difference_in_changes_between_members_as_percent_of_their_mean_size": 45.9}, "B2GP-PLYP-D3(BJ) against ωB97M-V": {"on_each_member's_sign": {"agree": 3, "disagree": 0}, "on_each_pair's_order": {"agree": 3, "disagree": 0}, "mean_difference": 0.263, "mean_absolute_difference_as_percent_of_the_mean_size": 24.6, "mean_absolute_difference_in_changes_between_members_as_percent_of_their_mean_size": 32.8}}}]}